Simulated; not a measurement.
{"formula": "YPd8In2", "space_group": "C2/m", "property": "orbital make-up of the electronic states", "method": {"name": "r²SCAN, with Löwdin's projections of the states", "program": "our DFT code", "known_error": "In our tests on 61 crystals, our DFT code and VASP agreed within 0.05 eV on a centre and 1 point on a share nine times in ten, but another choice of orbitals often changes a share by 10 to 60% of itself, and typically moves a centre by 0.1 eV, or by 0.3 for an early metal's d and 0.7 for a metal's p."}, "notes": ["Our DFT code projects the states on free atoms' orbitals, made orthogonal by Löwdin's method, and our own script averages over energy, so counts and shares are approximate.", "A shell's centre is the mean energy of the middle 80% of its filled states, over all its element's atoms, and its marks are the means around their 10% and 90% points. Its count includes its share of the bonds, so a formally empty shell has one too.", "Energies are from the Fermi level, and states are counted down to −12 eV, or −17 for Y 4d, In 5s and In 5p. A shell may have gaps between its marks, so its centre is a mean and needn't be a level. Weight in a distant band can pull a mark far out, and the centre too.", "Densities of states are of both spins, and are converged to about 5%, except beside narrow peaks and in dips. Those at the Fermi level are averaged over about 0.1 eV, so beside a steep edge they take in its tail.", "The rest of the states lies in shells that aren't named, such as most elements' outer s, or in no orbital, as between the atoms. Most metals' empty p shells aren't projected on, so their neighbours' counts and shares take in part of that weight.", "The d shell of Y is wide enough to take in part of the neighbours' states, so its weight in the filled states and at the Fermi level can be too high.", "These states are calculated without spin–orbit coupling, which would split In 5p."], "structure": {"cell": {"a": 14.402, "b": 4.145, "c": 6.465, "beta": 107.86}, "sites": [["Y", "2a", 0, 0, 0], ["Pd", "4i", 0.0947, 0, 0.464], ["Pd", "4i", 0.1805, 0, 0.915], ["Pd", "4i", 0.357, 0, 0.8019], ["Pd", "4i", 0.4598, 0, 0.2791], ["In", "4i", 0.2798, 0, 0.3426]], "relaxed_in": "r²SCAN", "starting_structure": "a calculated one from the Alexandria database"}, "values": {"filled_shells": {"Y 4d": {"electrons_per_atom": 1.9, "centre_eV": -3.06, "lower_mark_eV": -4.7, "upper_mark_eV": -0.8}, "Pd 4d": {"electrons_per_atom": 9.4, "centre_eV": -2.74, "lower_mark_eV": -4.4, "upper_mark_eV": -1.1}, "In 5s": {"electrons_per_atom": 1.1, "centre_eV": -6.38, "lower_mark_eV": -8.4, "upper_mark_eV": -1.8}, "In 5p": {"electrons_per_atom": 2.0, "centre_eV": -3.65, "lower_mark_eV": -6.3, "upper_mark_eV": -0.7}}, "states_at_the_fermi_level_per_eV_per_atom": 0.43, "mean_states_per_eV_per_atom_in_ranges_from_the_fermi_level": {"−1.5 to 0 eV": 0.92, "−0.3 to 0 eV": 0.39, "0 to 0.3 eV": 0.43, "0 to 1.5 eV": 0.36}, "shares_at_the_fermi_level_percent": {"Pd 4d": 46, "In 5p": 17, "Y 4d": 10, "In 5s": 5, "the rest": 22}, "states_at_the_fermi_level_per_eV_per_atom_of_its_element": {"Y 4d": 0.45, "Pd 4d": 0.27, "In 5s": 0.11, "In 5p": 0.41}}, "ground_state": {"method": "r²SCAN", "program": "our DFT code", "energy_above_hull_meV_per_atom": 70, "magnetic_order": "none"}, "notes_on_the_results": {"notes": ["Within 1.5 eV of the Fermi level the density of states, per eV and atom and averaged over about 0.1 eV, is highest (1.82) at the lower end of that range. Within 1.5 eV of the Fermi level it is lowest (0.27) at +1.15 eV."]}, "run_times": {"this_property": ["Our DFT code, r²SCAN single point with density of states (11 atoms, 486 k-points, 3,179-point k-mesh for the density of states): 69 s on 16 vCPUs (AMD EPYC)."]}}